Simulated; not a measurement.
{"formula": "SrAuIn4", "space_group": "Cmcm", "property": "optical response and colour of a metal", "method": {"name": "r²SCAN", "program": "dft", "known_error": "In our tests on 21 metals, its reflectance near 633 nm missed the measured one by 4 percentage points in the median, but by 19 to 28 in copper, TiN and AuAl₂, and in an earlier test by 38 in VN."}, "notes": ["The spectrum is that of independent particles, without local fields or spin–orbit coupling. The free electrons' damping isn't calculated, but taken as 0.1 eV. The transitions between bands are smeared by 0.1 eV, and their lifetimes, which would smooth peaks and dips, are left out.", "A reflectance is a flat surface's at normal incidence, and the colour is that of its mirror reflection in daylight. They and ε are means over polarisations. The film is free-standing and has that mean ε, and the sunlight is AM1.5G. The sphere is far smaller than the wavelength, and a value for a range is a mean over photon energy.", "The lowest plasmon is taken as the first energy at which ε₁ rises through zero with an ε₂ under 2, or under 5 if that zero is sharp. The strongest peak of energy loss can lie far higher. Over 8 eV ε₁ often grazes zero, so the plasmon can be many eV wide, and another zero could have counted. Its energy hasn't been tested against measurement."], "values": {"unscreened_plasma_energy_of_free_electrons_eV": 4.72, "least_unscreened_plasma_energy_over_polarisations_eV": 4.36, "polarisation_of_plasmon_and_onset": "along a", "lowest_plasmon_eV": 11.2, "interband_onset_eV": null, "reflectance_percent": {"450 nm": 67, "550 nm": 68, "633 nm": 71, "650 nm": 72}, "permittivity_at_633_nm": {"ε1": -16, "ε2": 22}, "interband_ε2": {"0.5 eV": 100, "0.75 eV": 68, "1 eV": 53, "1.25 eV": 44, "1.5 eV": 37, "2 eV": 21, "3 eV": 11, "5 eV": 3.0}, "plasmonic_quality_−ε1/ε2_at_633_nm": 0.73, "colour_CIELAB": {"L*": 86, "a*": 2, "b*": 1, "C*": 2}, "sunlight_absorbed_by_an_opaque_piece_percent": 28, "daylight_through_a_10_nm_film_percent": 20, "width_of_hyperbolic_range_eV": 0.0, "absorption_of_a_small_sphere_in_water_um2_per_um3": {"400 to 700 nm": 13, "700 to 1350 nm": 3.1}, "mean_interband_ε2_from_800_to_2500_nm": 57}, "structure": {"cell": {"a": 4.64, "b": 17.241, "c": 7.688}, "sites": [["Sr", "4c", 0, 0.3746, 0.25], ["Au", "4c", 0, 0.7261, 0.25], ["In", "4a", 0, 0, 0], ["In", "4c", 0, 0.5643, 0.25], ["In", "8f", 0, 0.18, 0.0512]], "relaxed_in": "r²SCAN", "starting_structure": "a calculated one from the Alexandria database"}, "ground_state": {"method": "r²SCAN", "program": "dft", "energy_above_hull_meV_per_atom": 12, "magnetic_order": "none"}, "notes_on_the_results": {"notes": ["The free electrons' plasma energy is 4.72 eV (5.1 along a, 4.4 along b and 4.6 along c). The plasmon is given for light polarised along a, where the crystal conducts best. With the transitions between bands, the lowest plasmon lies at 11.20 eV, where that polarisation's ε₁ rises through zero and ε₂, with the free electrons' part, is 0.47.", "For light polarised along a, the ε₂ of the transitions between bands is already over 1 at 0.3 eV, the lowest energy that is looked at, so no onset is given. A clear window, in which it stays under 1 just above the plasmon, is looked for only where the plasmon lies under 5 eV.", "At 633 nm, depending on the polarisation, it reflects 72% along a, 73% along b and 69% along c, a contrast of 3 points by the unrounded values.", "The absorption of a small sphere of it in water has no strong, clear peak between 0.5 and 5 eV, but rises to 164 μm² per μm³ by 5 eV. The sphere's plasmon needs ε₁ near −3.5 and a small ε₂."]}, "run_times": {"this_property": ["r²SCAN single point with independent-particle optics (12 atoms, 240 k-points, 120-point k-mesh for the optics, 177 bands, k·p interpolation between the k-points): 2.3 min on 4 vCPUs (AMD EPYC)."]}}